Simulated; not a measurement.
{"formula": "Mg6Ag2Zn", "space_group": "P-3m1", "property": "optical response and colour of a metal", "method": {"name": "r²SCAN", "program": "dft", "known_error": "In our tests on 21 metals, its reflectance near 633 nm missed the measured one by 4 percentage points in the median, but by 19 to 28 in copper, TiN and AuAl₂, and in an earlier test by 38 in VN."}, "notes": ["The spectrum is that of independent particles, without local fields or spin–orbit coupling. The free electrons' damping isn't calculated, but taken as 0.1 eV. The transitions between bands are smeared by 0.1 eV, and their lifetimes, which would smooth peaks and dips, are left out.", "A reflectance is a flat surface's at normal incidence, and the colour is that of its mirror reflection in daylight. They and ε are means over polarisations. The film is free-standing and has that mean ε, and the sunlight is AM1.5G. The sphere is far smaller than the wavelength, and a value for a range is a mean over photon energy.", "r²SCAN puts the filled d bands of Ag too high, so any transitions from them begin too low, in a true metal by some tenths of an eV.", "The lowest plasmon is taken as the first energy at which ε₁ rises through zero with an ε₂ under 2, or under 5 if that zero is sharp. The strongest peak of energy loss can lie far higher. Over 8 eV ε₁ often grazes zero, so the plasmon can be many eV wide, and another zero could have counted. Its energy hasn't been tested against measurement."], "values": {"unscreened_plasma_energy_of_free_electrons_eV": 6.86, "least_unscreened_plasma_energy_over_polarisations_eV": 6.43, "polarisation_of_plasmon_and_onset": "none, as they are those of the mean ε", "lowest_plasmon_eV": 11.18, "interband_onset_eV": null, "reflectance_percent": {"450 nm": 82, "550 nm": 84, "633 nm": 83, "650 nm": 82}, "permittivity_at_633_nm": {"ε1": -31, "ε2": 21}, "interband_ε2": {"0.5 eV": 63, "0.75 eV": 35, "1 eV": 40, "1.25 eV": 55, "1.5 eV": 47, "2 eV": 19, "3 eV": 5.7, "5 eV": 1.1}, "plasmonic_quality_−ε1/ε2_at_633_nm": 1.4, "colour_CIELAB": {"L*": 93, "a*": -1, "b*": 1, "C*": 1}, "sunlight_absorbed_by_an_opaque_piece_percent": 19, "daylight_through_a_10_nm_film_percent": 18, "width_of_hyperbolic_range_eV": 0.0, "absorption_of_a_small_sphere_in_water_um2_per_um3": {"400 to 700 nm": 8.1, "700 to 1350 nm": 2.3}, "mean_interband_ε2_from_800_to_2500_nm": 46}, "structure": {"cell": {"a": 4.756, "c": 8.775}, "sites": [["Mg", "2c", 0, 0, 0.3112], ["Mg", "2d", "1/3", "2/3", 0.0957], ["Mg", "2d", "1/3", "2/3", 0.4431], ["Ag", "2d", "1/3", "2/3", 0.7631], ["Zn", "1a", 0, 0, 0]], "relaxed_in": "r²SCAN", "starting_structure": "a calculated one from the Alexandria database"}, "ground_state": {"method": "r²SCAN", "program": "dft", "energy_above_hull_meV_per_atom": 44, "magnetic_order": "none"}, "notes_on_the_results": {"notes": ["The free electrons' plasma energy is 6.86 eV (7.1 across c and 6.4 along c). With the transitions between bands, the lowest plasmon lies at 11.18 eV, where the mean ε₁ rises through zero and ε₂, with the free electrons' part, is 0.62.", "Up to 8 eV, the mean ε₂ of the transitions between bands has a local peak of 56 at 1.3 eV. It is already over 1 at 0.3 eV, the lowest energy that is looked at, so no onset is given. A clear window, in which it stays under 1 just above the plasmon, is looked for only where the plasmon lies under 5 eV.", "The absorption of a small sphere of it in water has no strong, clear peak between 0.5 and 5 eV, but rises to 428 μm² per μm³ by 5 eV. The sphere's plasmon needs ε₁ near −3.5 and a small ε₂."]}, "run_times": {"this_property": ["r²SCAN single point with independent-particle optics (9 atoms, 405 k-points, 108 bands, k·p interpolation between the k-points): 65 s on 4 vCPUs (AMD EPYC)."]}}